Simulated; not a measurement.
{"formula": "TiNb3O6", "space_group": "R-3", "property": "point defect", "of": {"defect": "S on O's site", "site": ["O", "18f", 0.0273, 0.2068, 0.6731]}, "method": {"name": "r²SCAN supercell at one k-point, searched from several starting structures in PBEsol, corrected for its size, and set against HSE06's band edges", "program": "VASP 6.6.1, with our DFT code for the band edges and the permittivity, and pydefect 0.10.1 for the correction", "known_error": "This sort of defect wasn't checked systematically, but donors' levels deeper than 0.1 eV were 0.4 eV from measured ones on average, and anion vacancies' 0.6 eV; formation energies were 0.5 eV off for Schottky and Frenkel pairs, nearly all in halides, and a like calculation of neutral oxygen vacancies was 0.8 eV off."}, "notes": ["O₂ is taken as no richer than at 1000 K and 1 bar, and all else is at 0 K.", "An electron that might trap itself beside it wasn't sought. Only the nearest neighbours are listed, so longer bonds may be left out."], "values": {"host_band_gap_eV": 1.36, "stable_charges": [0], "transition_levels": [], "formation_energy_with_fermi_level_at_valence_band_top_eV": {"0": 1.68}, "formation_energy_with_fermi_level_in_mid_gap_eV": 1.68, "growth_for_these_energies": {"favours_the_defect": "most", "chemical_potentials_from_elements_at_0_K_eV": {"S": -1.88, "O": -4.07}, "in_equilibrium_with": ["solid Ti₅O₉", "solid Nb₂S₃ from our own calculations", "solid Nb₃S₄ from the Materials Project"]}}, "structure": {"cell": {"a": 7.924, "c": 14.418}, "sites": [["Ti", "6c", 0, 0, 0.2264], ["Nb", "18f", 0.0215, 0.2172, 0.4222], ["O", "18f", 0.0273, 0.2068, 0.6731], ["O", "18f", 0.0759, 0.237, 0.1664]], "relaxed_in": "r²SCAN", "starting_structure": "a calculated one from the Materials Project"}, "ground_state": {"method": "r²SCAN", "program": "our DFT code", "energy_above_hull_meV_per_atom": 0, "magnetic_order": "none"}, "notes_on_the_results": {"notes": ["Charges from +2 to −2 were calculated, in a supercell of 80 atoms whose images lie 10.3 Å apart. There, at one mean-value k-point, away from Γ, VASP relaxed 14 defect structures with PBEsol, and then, with r²SCAN, the best at each charge that the defect held. A relaxation stops, often at its first step in the second functional, once it is predicted to gain under 4 meV more in the first or 8 meV in the second, and that gain is counted. One that runs out of steps may have up to 50 meV left. The size correction (after Kumagai and Oba) uses a static permittivity of 17 to 25 by axis. Of two sites it is on the one that is lowest at a charge of 0, by 0.29 eV in PBEsol. Its other charges were started only there, and on another site its levels may differ.", "Aligned by the mean electrostatic potential, HSE06's valence-band top lies 0.27 eV below r²SCAN's, and its conduction-band bottom 0.38 eV above r²SCAN's, whose gap is 0.71 eV with the supercell's settings. Unless it is said below, a deep level stays put while those edges move, so its depth changes by that edge's shift.", "The defect is neutral at every Fermi level, with no level in the gap.", "At a charge of 0, it has 3 Nb at 2.31 to 2.60 Å and 1 Ti at 2.54 Å, where O had 3 Nb at 2.07 to 2.21 Å and 1 Ti at 2.12 Å, and lies 0.6 Å off the site.", "The remaining notes are on the crystal's structure and ground state.", "At its size, the gap in r²SCAN is typically 20 to 40% too narrow, by our tests, and can be under half the real one."]}, "run_times": {"this_property": ["Our DFT code, r²SCAN single point (20 atoms, 50 k-points): 8 s on 4 vCPUs (AMD EPYC).", "Our DFT code, HSE06 single point (20 atoms, 4×4×4 k-mesh): 51 s on 16 vCPUs (AMD EPYC).", "Our DFT code, r²SCAN single point with band energies (20 atoms, 80 k-points, bands at 4 k-points): 9 s on 4 vCPUs (AMD EPYC).", "Our DFT code, r²SCAN DFPT Γ-point phonons, permittivity and Born charges with their ground state (20 atoms, 80 k-points, 80-point k-mesh for the density and further k-points of its own for the field's response): 44 s on 16 vCPUs (AMD EPYC).", "pydefect, finite-size charge corrections, 12 runs: 2 to 3 s each on 4 vCPUs, summing to 27 s.", "Its runs, timed or not, include those on the perfect crystal, and any on an element, but not those behind its hull of competing phases."]}}